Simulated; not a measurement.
{"formula": "CuSbSe", "space_group": "Pnma", "property": "relaxed structure and formation energy", "method": {"name": "r²SCAN", "program": "dft", "known_error": "On compounds other than oxides and halides in our tests, it missed measured formation enthalpies by 0.06 eV per atom and volumes by 1.6% on average. Its competing phases and elements may have used one too. Put on one zero, their energies agreed within 0.13 meV per atom in nine of ten, but about one magnetic run in fifty ended in another state."}, "notes": ["A learned potential took the relaxation's first steps, and DFT finished it. No distortion of lower symmetry was looked for, except any that an order of spins or orbitals brings, so the crystal may be unstable against one.", "The values with spin–orbit coupling rest on a further run, with no atom moved. All the others leave it out.", "The hull is built from a list of measured and predicted phases of these elements, in the same method. Most of those were relaxed by a learned potential and then loosely by DFT, which in a few left the potential's cell as it was.", "In our tests the cohesive energies of 22 transition metals missed by 0.4 eV per atom on average, and a compound carries its elements' errors in proportion.", "The formation energy is relative to fcc Cu, rhombohedral Sb and trigonal Se.", "Our list of phases has no other structure of this formula, so none was compared.", "r²SCAN puts Cu's and Ag's filled d levels too high, so such a compound's gap is typically 0.6 to 1.1 eV too narrow, and can close."], "caution": "Some of these results are doubtful; see the notes after them.", "values": {"formation_energy_eV_per_atom": -0.167, "energy_above_hull_meV_per_atom": 0, "cohesive_energy_eV_per_atom": 3.16, "band_gap_eV": 0.0, "states_at_fermi_level_per_eV_per_atom": 0.02, "unenhanced_sommerfeld_coefficient_mJ_per_K2_per_mol_of_atoms": 0.05, "density_g_per_cm3": 5.9, "volume_Å3_per_atom": 24.8, "magnetic_order": "none", "formation_energy_with_spin_orbit_eV_per_atom": -0.164, "band_gap_with_spin_orbit_eV": 0.0, "states_at_fermi_level_with_spin_orbit_per_eV_per_atom": 0.03, "dimensions_of_bonding": 3, "is_polar": false, "nearest_neighbours_Å": {"Cu–Se": 2.41, "Cu–Sb": 2.57}, "neighbours": {"Cu": "3 Se (1 at 2.41 and 2 at 2.42 Å) and 1 Sb at 2.57 Å [CuSe₃Sb tetrahedron, angles 98 to 116°]", "Sb": "1 Cu at 2.57 Å, 1 Se at 2.62 Å and 2 Sb at 2.86 Å [1 more Se at 3.76 Å]", "Se": "3 Cu (1 at 2.41 and 2 at 2.42 Å) and 1 Sb at 2.62 Å [SeCu₃Sb tetrahedron, angles 103 to 116°]"}, "shortest_distances_of_other_pairs_Å": {"Cu–Cu": 3.97}, "lowest_mixture_of_other_formulas": [{"formula": "CuSbSe2", "space_group": "Pnma", "share_of_atoms": 0.667, "formation_energy_eV_per_atom": -0.251, "structure_is_from": "the Materials Project"}, {"formula": "Cu", "share_of_atoms": 0.167}, {"formula": "Sb", "share_of_atoms": 0.167}], "energy_above_that_mixture_meV_per_atom": 0}, "structure": {"cell": {"a": 12.319, "b": 4.122, "c": 5.862}, "sites": [["Cu", "4c", 0.1805, 0.25, 0.0625], ["Sb", "4c", 0.0173, 0.25, 0.3347], ["Se", "4c", 0.3223, 0.25, 0.3449]], "relaxed_in": "r²SCAN", "before_relaxation": {"source": "a guess, made by putting other elements into another crystal's structure, and relaxing or resizing it with learned potentials", "space_group": "Pnma", "cell": {"a": 12.279, "b": 4.126, "c": 5.83}, "sites": [["Cu", "4c", 0.1854, 0.25, 0.0545], ["Sb", "4c", 0.0203, 0.25, 0.3339], ["Se", "4c", 0.3242, 0.25, 0.3441]]}}, "notes_on_the_results": {"notes": ["The states at the Fermi level are averaged over about 0.1 eV. Its bands overlap so little that this average may be what gives it most of them, so they and the Sommerfeld coefficient are only rough.", "Through its 3 Se, Cu shares corners with 6 Cu (Cu–Se–Cu 111 to 116°). That count leaves out Sb.", "The relaxed crystal is itself among the listed phases, one built by analogy with a form of CuAsSe.", "No lower state came from starting with parallel spins.", "It has no gap, as the valence and conduction bands overlap, by at least 0.04 eV.", "With spin–orbit coupling it has no gap, as the valence and conduction bands overlap by at least 0.09 eV. Without it there is none, as they overlap by at least 0.04 eV. The two overlaps come from different k-points, so a change in them needn't all be the coupling's."]}, "run_times": {"relaxation_and_ground_state": ["The learned potential PET-MAD, first guess at the structure, which DFT may not use (12 atoms): 11 s on 4 vCPUs (AMD EPYC).", "r²SCAN single point, 5 runs (12 atoms): from 17 s (96 k-points, light settings) to 43 s (288 k-points) on 4 vCPUs (AMD EPYC), summing to 2.4 min.", "r²SCAN relaxation (12 atoms, 140 k-points, 6 steps): 18 s on 16 vCPUs (AMD EPYC).", "r²SCAN single point with band energies, 2 runs (12 atoms, 160 k-points): 17 s (bands at 150 k-points) and 35 s (bands at 472 k-points) on 16 vCPUs (AMD EPYC).", "r²SCAN single point with band energies, 2 runs (12 atoms, 160 k-points): 30 s (bands at 11 k-points) and 32 s (bands at 7 k-points) on 4 vCPUs (AMD EPYC).", "r²SCAN single point with density of states (12 atoms, 64 k-points, 512-point k-mesh for the density of states): 13 s on 16 vCPUs (AMD EPYC).", "r²SCAN+SOC single point with density of states (12 atoms, 64 k-points, 512-point k-mesh for the density of states): 4.0 min on 16 vCPUs (AMD EPYC).", "r²SCAN+SOC single point with band energies (12 atoms, 64 k-points, bands at 13 k-points): 19 s on 16 vCPUs (AMD EPYC).", "Together these used 1.7 vCPU-hours."]}}